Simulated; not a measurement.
{"formula": "Zr4RhIr", "space_group": "I422", "property": "surface energy and work function", "of": {"face": "(1 0 1)", "terminations": ["Zr, with Ir at 0.34 Å beneath it as cut", "Zr, with Rh at 0.34 Å beneath it as cut"]}, "method": {"name": "r²SCAN on a slab", "program": "dft", "known_error": "In our r²SCAN tests, work functions were 0.2 eV too low on average and up to 0.7 (37 faces of 16 crystals), and five elements' mean surface energies within 21% of measurement; compounds' are untested."}, "notes": ["The surface stress is rough: in our test on one face of a metal, it went from 0.8 to 1.9 N/m with the mesh and the thickness.", "The cut breaks 32.0 Zr–Zr (3.15 to 3.63 Å), 7.1 Zr–Ir (2.80 Å), 7.1 Zr–Rh (2.80 Å) and 3.6 Rh–Ir (2.87 Å) bonds per nm², for the two new faces together.", "The slab's two sides differ, so its energy and stress are their means, and any pair of numbers is in the order of the terminations.", "The slab is bare and stoichiometric. A learned potential (PET-OMat) chose its cut and starting positions, from which r²SCAN relaxed it, with its middle held. A reconstruction may have been missed, and no other thickness was tried.", "The values leave out spin–orbit coupling."], "values": {"mean_surface_energy_J_per_m2": 1.86, "work_function_eV": [3.76, 3.72], "mean_tensile_surface_stress_averaged_over_directions_N_per_m": 2.0, "outer_atoms_move_out_from_slab_middle_A": [{"Zr": -0.07}, {"Zr": -0.09}]}, "structure": {"cell": {"a": 6.491, "c": 5.742}, "sites": [["Zr", "8j", 0.1714, 0.6714, 0.25], ["Rh", "2a", 0, 0, 0], ["Ir", "2b", 0, 0, 0.5]], "relaxed_in": "r²SCAN", "starting_structure": "a calculated one from the Alexandria database", "slab": {"atoms": 24, "thickness_A": 17.2, "surface_cell": {"a": 5.41, "b": 5.41, "gamma": 106.3}}}, "ground_state": {"method": "r²SCAN", "program": "dft", "energy_above_hull_meV_per_atom": 18, "magnetic_order": "none"}, "run_times": {"this_property": ["The learned potential PET-OMat, first guess at the structure, which DFT may not use (6 atoms): 12 s on 4 vCPUs (AMD EPYC).", "The learned potential PET-OMat, screening and relaxations of candidate slabs, 3 runs (at most 112 atoms): from 33 s (1 face) to 2.0 min (13 faces) on 16 vCPUs, summing to 3.2 min.", "r²SCAN relaxation in a fixed cell, 5 runs (cell with vacuum): from 26 s (18 atoms, 49 k-points, 6 steps) to 2.6 min (30 atoms, 35 k-points, 6 steps) on 16 vCPUs, summing to 8.4 min.", "r²SCAN single point, 7 runs: from 38 s (18 atoms, 100 k-points, cell with vacuum) to 2.9 min (36 atoms, 60 k-points, cell with vacuum) on 16 vCPUs, summing to 8.8 min.", "r²SCAN single point, 3 runs (6 atoms): from 49 s (1,500 k-points) to 1.8 min (1,820 k-points) on 4 vCPUs (AMD EPYC), summing to 3.5 min.", "Together these used 5.7 vCPU-hours.", "These runs were for 5 cuts of its faces together."]}}